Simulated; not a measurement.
{"formula": "TaIrSi", "space_group": "P2_1/m", "property": "plasma frequency and Fermi velocity", "method": {"name": "r²SCAN", "program": "The DFT code and BoltzTraP2 26.3.1", "known_error": "In our tests on 28 metals, its plasma frequencies missed the measured ones by 13% in the median and were mostly too high, most of all in the magnets Fe and FeSn, at 1.7 and 2.6 times the measured."}, "notes": ["BoltzTraP2 interpolated the bands from 1573 irreducible k-points. The sums over the Fermi surface are at 300 K, without spin–orbit coupling. The plasma frequency is Drude's, unscreened. All electrons are taken to have one mean free path λ, which isn't calculated. Correlations that make electrons heavier are left out."], "values": {"plasma_frequency_eV": 1.95, "rms_fermi_velocity_1e5_m_per_s": 2.6, "resistivity_times_mean_free_path_1e-16_ohm_m2": 36.7, "lowest_plasma_frequency_eV": 1.38, "highest_plasma_frequency_eV": 2.69, "resistivity_times_mean_free_path_along_best_axis_1e-16_ohm_m2": 20.9, "resistivity_times_mean_free_path_along_worst_axis_1e-16_ohm_m2": 67.6}, "structure": {"cell": {"a": 6.389, "b": 3.793, "c": 10.939, "beta": 90.59}, "sites": [["Ta", "2e", 0.0183, 0.25, 0.2094], ["Ta", "2e", 0.5293, 0.25, 0.1155], ["Ta", "2e", 0.6496, 0.25, 0.4236], ["Ir", "2e", 0.0176, 0.25, 0.593], ["Ir", "2e", 0.1459, 0.25, 0.9577], ["Ir", "2e", 0.6351, 0.25, 0.7076], ["Si", "2e", 0.2373, 0.25, 0.4158], ["Si", "2e", 0.2731, 0.25, 0.7506], ["Si", "2e", 0.7626, 0.25, 0.9153]], "relaxed_in": "r²SCAN", "starting_structure": "a calculated one from the Alexandria database"}, "ground_state": {"method": "r²SCAN", "program": "dft", "energy_above_hull_meV_per_atom": 47, "magnetic_order": "none"}, "notes_on_the_results": {"notes": ["The plasma frequency is 2.69 eV along b, 1.51 at 27° from a and 1.38 at 3° from [101], with a root mean square of 1.95. On their own k-mesh, these sums have 0.32 states per eV and atom at the Fermi level.", "The resistivity times λ is 20.9 × 10⁻¹⁶ Ω m² along b, 52.0 at 4° from a and 67.6 at 4° from the normal to the ab plane, with a harmonic mean of 36.7.", "The remaining notes are on the crystal's structure and ground state.", "The crystal lies 47 meV per atom above another structure of this formula, a measured one (COD 7222613) in space group Pnma."]}, "run_times": {"this_property": ["r²SCAN single point with band energies, 8 runs (18 atoms, 180 k-points): from 22 s (bands at 80 k-points) to 85 s (bands at 786 k-points) on 16 vCPUs (Intel Xeon), summing to 6.0 min.", "BoltzTraP2, band interpolation and Boltzmann transport, 4 runs (18 atoms, 7 bands): from 3 s (80 irreducible k-points) to 13 s (1,573 irreducible k-points) on 4 vCPUs (AMD EPYC), summing to 22 s.", "Together these used 97 vCPU-minutes."]}}